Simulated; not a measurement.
{"formula": "Nb8Au", "space_group": "I4/mmm", "property": "relaxed structure and formation energy", "method": {"name": "r²SCAN", "program": "our DFT code", "known_error": "On alloys and other crystals with few anions or none in our tests, it missed measured formation enthalpies by 0.05 eV per atom and volumes by 1.5% on average. Its competing phases and elements may have used one too. Put on one zero, their energies agreed within 0.13 meV per atom in nine of ten, but about one magnetic run in fifty ended in another state."}, "notes": ["A learned potential took the relaxation's first steps, and DFT finished it. No distortion of lower symmetry was looked for, except any that an order of spins or orbitals brings, so the crystal may be unstable against one.", "The values with spin–orbit coupling rest on a further run, with no atom moved. All the others leave it out. In our tests on six compounds, our DFT code and VASP differed by 0.01 eV per atom on average in the coupling's effect on the formation energy.", "The hull is built from a list of measured and predicted phases of these elements, in the same method. Most of those were relaxed by a learned potential and then loosely by DFT, which in a few left the potential's cell as it was.", "In our tests the cohesive energies of 22 transition metals missed by 0.4 eV per atom on average, and a compound carries its elements' errors in proportion.", "The states at the Fermi level are averaged over about 0.1 eV.", "A label such as Nb1 counts that element's sites, in the structure's order.", "The formation energy is relative to bcc Nb and fcc Au.", "Our list of phases has no other structure of this formula, so none was compared."], "values": {"formation_energy_eV_per_atom": -0.067, "energy_above_hull_meV_per_atom": 3, "cohesive_energy_eV_per_atom": 6.16, "band_gap_eV": 0.0, "states_at_fermi_level_per_eV_per_atom": 0.81, "unenhanced_sommerfeld_coefficient_mJ_per_K2_per_mol_of_atoms": 1.92, "density_g_per_cm3": 9.67, "volume_Å3_per_atom": 17.93, "magnetic_order": "none", "formation_energy_with_spin_orbit_eV_per_atom": -0.079, "band_gap_with_spin_orbit_eV": 0.0, "states_at_fermi_level_with_spin_orbit_per_eV_per_atom": 0.81, "dimensions_of_bonding": 3, "is_polar": false, "nearest_neighbours_Å": {"Nb–Nb": 2.81, "Nb–Au": 2.88}, "neighbours": {"Nb1": "12 Nb (6 at 2.81 to 2.85 and 6 at 3.22 to 3.40 Å) and 2 Au at 2.88 Å", "Nb2": "13 Nb (8 at 2.85 to 2.88 and 5 at 3.22 to 3.40 Å) and 1 Au at 3.23 Å", "Au": "12 Nb (8 at 2.88 and 4 at 3.23 Å)"}, "shortest_distances_of_other_pairs_Å": {"Au–Au": 3.4}, "lowest_mixture_of_other_formulas": [{"formula": "Nb7Au", "space_group": "P4/mmm", "share_of_atoms": 0.889, "formation_energy_eV_per_atom": -0.079, "structure_is_by_analogy": true}, {"formula": "Nb", "share_of_atoms": 0.111}], "energy_above_that_mixture_meV_per_atom": 3}, "structure": {"cell": {"a": 9.737, "c": 3.404}, "sites": [["Nb", "8h", 0.3312, 0.3312, 0], ["Nb", "8i", 0.3315, 0, 0], ["Au", "2a", 0, 0, 0]], "relaxed_in": "r²SCAN", "before_relaxation": {"source": "a guess, made by putting other elements into another crystal's structure, and relaxing or resizing it with learned potentials", "space_group": "I4/mmm", "cell": {"a": 9.794, "c": 3.392}, "sites": [["Nb", "8h", 0.3327, 0.3327, 0], ["Nb", "8i", 0.3305, 0, 0], ["Au", "2a", 0, 0, 0]]}}, "notes_on_the_results": {"notes": ["The relaxed crystal is itself among the listed phases, one built by analogy with a form of Nb₈Rh.", "No lower state came from starting with parallel or opposed spins."]}, "run_times": {"relaxation_and_ground_state": ["The learned potential PET-MAD, first guess at the structure, which DFT may not use (9 atoms): 10 s on 4 vCPUs (AMD EPYC).", "Our DFT code, r²SCAN single point, 10 runs: from 8 s (9 atoms, 192 k-points, light settings) to 26 s (18 atoms, 96 k-points, spin-polarised, light settings) on 4 vCPUs (AMD EPYC), summing to 2.4 min.", "Our DFT code, r²SCAN single point (18 atoms, 96 k-points, spin-polarised, light settings): 12 s on 16 vCPUs (AMD EPYC).", "Our DFT code, r²SCAN relaxation, 2 runs (9 atoms): 8 s (375 k-points, 5 steps) and 8 s (648 k-points, 4 steps) on 16 vCPUs (AMD EPYC).", "Our DFT code, r²SCAN single point with band energies (9 atoms, 375 k-points, bands at 134 k-points): 7 s on 16 vCPUs (AMD EPYC).", "Our DFT code, r²SCAN single point with density of states (9 atoms, 135 k-points, 1,080-point k-mesh for the density of states): 17 s on 4 vCPUs (AMD EPYC).", "Our DFT code, r²SCAN+SOC single point with density of states (9 atoms, 135 k-points, 1,080-point k-mesh for the density of states): 18 s on 16 vCPUs (AMD EPYC).", "Together these used 25 vCPU-minutes."]}}